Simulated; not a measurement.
{"formula": "La8SnBi4Te3", "space_group": "R-3m", "property": "orbital make-up of the electronic states", "method": {"name": "r²SCAN+rVV10, with Löwdin's projections of the states", "program": "our DFT code", "known_error": "In our tests on 61 crystals, our DFT code and VASP agreed within 0.05 eV on a centre and 1 point on a share nine times in ten, but another choice of orbitals often changes a share by 10 to 60% of itself, and typically moves a centre by 0.1 eV, or by 0.3 for an early metal's d and 0.7 for a metal's p."}, "notes": ["Our DFT code projects the states on free atoms' orbitals, made orthogonal by Löwdin's method, and our own script averages over energy, so counts and shares are approximate.", "A shell's centre is the mean energy of the middle 80% of its filled states, over all its element's atoms, and its marks are the means around their 10% and 90% points. Its count includes its share of the bonds, so a formally empty shell has one too.", "Energies are from the Fermi level, and states are counted down to −12 eV, or −17 for La 5d, Sn 5s, Sn 5p, Bi 6s, Bi 6p, Te 5s and Te 5p. A shell may have gaps between its marks, so its centre is a mean and needn't be a level. Weight in a distant band can pull a mark far out, and the centre too.", "Densities of states are of both spins, and are converged to about 5%, except beside narrow peaks and in dips. Those at the Fermi level are averaged over about 0.1 eV, so beside a steep edge they take in its tail.", "The rest of the states lies in shells that aren't named, such as most elements' outer s, or in no orbital, as between the atoms. Most metals' empty p shells aren't projected on, so their neighbours' counts and shares take in part of that weight.", "The d shell of La is wide enough to take in part of the neighbours' states, so its weight in the filled states and at the Fermi level can be too high.", "The f shell of La is empty in the free atom, so its count is mixed in from other states, and its weight in the filled states and at the Fermi level depends much on the projection.", "These states are calculated without spin–orbit coupling, which would split Bi 6p, Sn 5p and Te 5p."], "structure": {"cell": {"a": 9.286, "c": 22.716}, "sites": [["La", "6c", 0, 0, 0.2486], ["La", "18h", 0.164, 0.836, 0.0829], ["Sn", "3a", 0, 0, 0], ["Bi", "3b", 0, 0, 0.5], ["Bi", "9d", 0.5, 0, 0.5], ["Te", "9e", 0.5, 0, 0]], "relaxed_in": "r²SCAN+rVV10", "starting_structure": "a calculated one from the Alexandria database"}, "values": {"filled_shells": {"La 5d": {"electrons_per_atom": 2.0, "centre_eV": null, "lower_mark_eV": null, "upper_mark_eV": -0.7}, "La 4f": {"electrons_per_atom": 0.2, "centre_eV": -1.8, "lower_mark_eV": -4.3, "upper_mark_eV": -0.3}, "Sn 5s": {"electrons_per_atom": 1.4, "centre_eV": -6.84, "lower_mark_eV": -6.9, "upper_mark_eV": -6.2}, "Sn 5p": {"electrons_per_atom": 3.1, "centre_eV": -1.32, "lower_mark_eV": -2.5, "upper_mark_eV": -0.8}, "Bi 6s": {"electrons_per_atom": 1.6, "centre_eV": -10.74, "lower_mark_eV": -10.9, "upper_mark_eV": -10.7}, "Bi 6p": {"electrons_per_atom": 3.7, "centre_eV": -2.21, "lower_mark_eV": -3.1, "upper_mark_eV": -1.5}, "Te 5s": {"electrons_per_atom": 1.6, "centre_eV": -12.02, "lower_mark_eV": -12.1, "upper_mark_eV": -11.8}, "Te 5p": {"electrons_per_atom": 4.4, "centre_eV": -3.79, "lower_mark_eV": -4.3, "upper_mark_eV": -2.7}}, "states_at_the_fermi_level_per_eV_per_atom": 0.33, "mean_states_per_eV_per_atom_in_ranges_from_the_fermi_level": {"−1.5 to 0 eV": 0.34, "−0.3 to 0 eV": 0.27, "0 to 0.3 eV": 0.41, "0 to 1.5 eV": 1.51}, "shares_at_the_fermi_level_percent": {"La 5d": 71, "La 4f": 12, "Bi 6p": 6, "Sn 5p": 3, "Te 5p": 3, "the rest": 4}, "states_at_the_fermi_level_per_eV_per_atom_of_its_element": {"La 5d": 0.46, "La 4f": 0.079, "Sn 5s": 0.002, "Sn 5p": 0.17, "Bi 6s": 0.001, "Bi 6p": 0.083, "Te 5s": 0.002, "Te 5p": 0.045}}, "ground_state": {"method": "r²SCAN+rVV10", "program": "our DFT code", "energy_above_hull_meV_per_atom": 7, "magnetic_order": "none"}, "notes_on_the_results": {"notes": ["Part of La 5d lies far down, among the s bands, which pull its lower mark down to −7.5 eV, and can pull its centre too, which comes out at −2.53 eV, so neither is given as a value.", "Within 1.5 eV of the Fermi level the density of states, per eV and atom and averaged over about 0.1 eV, is highest (8.34) at the upper end of that range. Within 1.5 eV of the Fermi level it is lowest (0.090) at −0.60 eV."]}, "run_times": {"this_property": ["Our DFT code, r²SCAN+rVV10 single point with density of states (16 atoms, 5×5×5 k-mesh, 9×9×9 k-mesh for the density of states): 68 s on 16 vCPUs (AMD EPYC)."]}}